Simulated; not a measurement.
{"subject": "Diffusion of one Cl adatom on bare cubic TaN(100), distorted", "series": ["Adatoms on bare cubic TaN(100), distorted, in which the adatom changes", "Cl adatoms on bare faces of compounds and semiconductors, in which the substrate changes"], "substrate": "The cell has Ta₄₈N₄₈ and one adatom, in 12.41 × 12.41 Å at 90°, and is 20.4 Å high. The slab was cut from the bulk crystal, with 3 atomic layers. The lowest is held at the bulk's places. The best arrangements from annealing with the learned potential PET-MAD-S were at most 0.01 eV lower in DFT. Its lattice constants are r²SCAN+rVV10's. Real cubic TaN has vacancies. This perfect, thin slab distorts, which in r²SCAN+rVV10 lifts one top N in four and lowers the energy by about 0.17 eV for each top Ta. That pattern is this cell's, not a measured one, and another functional or an adsorbate can change it. The clean slab was relaxed in each semilocal method, also from one random shake, which found nothing lower by over 0.02 eV.", "method": {"rev-vdW-DF2": "Plane-wave PAW in the DFT code, with a cutoff of 510 eV (the middle of a smooth one), 3 × 3 k-points centred on Γ, Gaussian smearing of 0.15 eV extrapolated to zero, and a dipole correction. Sites and saddles were run without spin, unless a test of each found a lower magnetic state. Each site and saddle is converged to 0.03 eV/Å on DFT's own forces, and each saddle's DFT curvature along its path is negative or nearly zero, unless a doubt says otherwise. Forces had an SCF tolerance of 1e-6 eV an atom, which is looser than the default. Each energy had the default, and the program's search for lower electronic states. In a magnetic slab that search keeps the order of the slab's moments.", "r²SCAN+rVV10": "Converged in the same way in the same cell, with a cutoff of 510 eV. Its points began at rev-vdW-DF2's, and it had no search of its own for other sites or paths.", "RPBE": "Converged in the same way in the same cell, with a cutoff of 510 eV. Its points began at rev-vdW-DF2's, and it had no search of its own for other sites or paths.", "search": "The learned potential PET-MAD-S v1.6.0 and then PET-OMAD-S v1.0.0, corrected to this case's 73 rev-vdW-DF2 points, proposed the structures. From 21 unlike places it found 4 sites and traced 6 paths between sites. Exchange with the surface's atoms isn't covered. Every energy here is DFT's, but which sites a saddle joins, and the stability of each point in other directions, rest on that corrected potential.", "left_out": "The energies have no zero-point or thermal part, and no spin–orbit coupling. The cell is neutral, and the surface has no defects but those named."}, "known_errors": ["Against 87 measured barriers on flat faces, mostly of metals, r²SCAN+rVV10's median error is 26% (0.08 eV), more often too high than too low, which misses our mark of 20%. Between cases that share an adatom or a substrate and differ by over 0.1 eV, it has the right order in 169 of 186 pairs, with a mean error of 47% of the mean difference. The measurements have errors too, and those of different laboratories sometimes differ severalfold. Only 9 of them aren't on metals (Ge(001), Si(001), TiO2(110), graphene), and there the median error is 31% (0.09 eV), or 26% in PBEsol.", "Against 26 measured adsorption energies of metal atoms, nearly all on metals, r²SCAN+rVV10's median error is 26% (0.53 eV; always guessing the measured median gives 15%), and it binds too strongly in 21. That misses our mark of 10%.", "A harder search from other starts, begun on another potential, was made for 19 random cases of this sort (4 slower ones, on the less symmetric faces above all, had not ended, and may do worse). It changed 1 of 18 barriers by over 0.03 eV (+0.12 eV), and 3 more had a value in only one of the searches. Rearranged structures are only met by chance, and it met one over 0.1 eV below the usual search's lowest in 4 of those cases. In one its lowest site was 0.1 eV (3%) lower.", "Thicker or wider slabs of this sort weren't tried with an adatom."], "meanings": "An adsorption energy is from the clean slab and the free atom, and is negative where the atom binds. A barrier for hopping is the highest saddle on the lowest route that was found from the adatom's lowest site to a copy of it, less that site's energy. A structure counts as rearranged, and not as a site, if an atom of the slab has left its place, or if the adatom lies over 2 Å below where it would touch the slab from above (by covalent radii).", "doubts": ["Some of these results are doubtful; see the notes after them."], "energies_eV": {"barrier for hopping, in the easiest direction": {"rev-vdW-DF2": 0.333, "r²SCAN+rVV10": 0.365, "RPBE": 0.415}, "barrier for hopping, in any other direction": {"rev-vdW-DF2": 0.498, "r²SCAN+rVV10": 0.536, "RPBE": 0.583}, "adsorption energy": {"rev-vdW-DF2": -4.344, "r²SCAN+rVV10": -4.562, "RPBE": -3.929}}, "agreement_between_methods": ["The barrier for hopping spans 0.082 eV among these 3 methods, or 22% of their mean size.", "The adsorption energy spans 0.633 eV among these 3 methods, or 15% of their mean size.", "They agree on the sign of each energy that more than one of them gives."], "rates_per_second": {"about": "At 25, 100, 250 and 400 °C, for crossing one copy of that saddle from the site that its barrier counts from, by transition-state theory with no tunnelling or recrossing. Every method takes rev-vdW-DF2's prefactors, which treat the adatom alone, on a held slab, as a quantum harmonic oscillator. The prefactors haven't been checked against measurements, and an error of 0.1 eV in a barrier changes a rate 49-fold at 25 °C and 5.6-fold at 400 °C.", "hopping, in the easiest direction": {"prefactor": "2.5e12, 2.4e12, 2.4e12, 2.4e12 (from vibrations of 2.8, 2.8 and 8.6 THz at the site, and 4.2 and 6.7 THz across the saddle)", "rev-vdW-DF2": "5.8e6, 7.8e7, 1.5e9, 7.7e9", "r²SCAN+rVV10": "1.7e6, 2.9e7, 7.4e8, 4.5e9", "RPBE": "2.4e5, 6.1e6, 2.4e8, 1.9e9", "fastest_over_slowest": "24, 13, 6.2, 4.1"}, "hopping, in any other direction": {"prefactor": "2.4e12, 2.4e12, 2.4e12, 2.4e12 (from vibrations of 2.8, 2.8 and 8.6 THz at the site, and 4.2 and 6.9 THz across the saddle)", "rev-vdW-DF2": "9.2e3, 4.5e5, 3.8e7, 4.4e8", "r²SCAN+rVV10": "2.1e3, 1.4e5, 1.6e7, 2.3e8", "RPBE": "3.4e2, 3.2e4, 5.7e6, 1.0e8", "fastest_over_slowest": "27, 14, 6.6, 4.3"}}, "routes_in_rev-vdW-DF2": {"barrier for hopping, in the easiest direction": "On the corrected potential the route has 6 moves, of 2.8, 1.4, 1.5, 2.8, 1.4 and 1.5 Å, and advances by (0.0, -6.2) Å.", "barrier for hopping, in any other direction": "On the corrected potential the route has 4 moves, of 2.8, 3.4, 2.8 and 3.4 Å, and advances by (12.4, 0.0) Å."}, "sites_and_saddles_in_rev-vdW-DF2": {"lowest site": {"nearest_neighbours_A": "1 Ta at 2.40", "height_over_the_clean_slab's_outermost_atom_A": 2.05, "most_displaced_atom_of_the_slab": "Ta, by 0.15 Å", "adatom's_Bader_charge_e": -0.64, "adatom's_Hirshfeld_moment_muB": 0.0, "change_in_the_work_function_eV": 0.4, "atoms_around_the_adatom_A": "Cl 0.00 0.00 0.00; Ta 0.21 0.03 -2.39; N 1.78 -1.48 -2.18; N -1.44 -1.48 -2.46; N 1.67 1.67 -2.24; N -1.42 1.66 -2.44; Ta 0.23 -2.95 -2.55; Ta -3.05 0.18 -2.55; Ta 3.18 0.12 -2.55; Ta 0.23 3.29 -2.55"}, "saddle of the hop in the easiest direction": {"energy_over_the_lowest_site_eV": 0.333, "nearest_neighbours_A": "2 Ta at 2.72", "height_over_the_clean_slab's_outermost_atom_A": 1.84, "most_displaced_atom_of_the_slab": "N, by 0.16 Å", "adatom's_Bader_charge_e": -0.66, "adatom's_Hirshfeld_moment_muB": 0.0, "change_in_the_work_function_eV": 0.32, "adatom's_rough_share_of_the_motion_along_the_path": 0.97, "atoms_around_the_adatom_A": "Cl 0.00 0.00 0.00; Ta -1.53 0.03 -2.25; Ta 1.53 -0.04 -2.25; N 0.01 1.65 -2.30; N -0.01 -1.66 -2.30; N 3.05 1.56 -1.92; N -3.05 -1.57 -1.92; N -3.13 1.54 -1.91; N 3.13 -1.55 -1.91"}, "saddle of the hop in another direction": {"energy_over_the_lowest_site_eV": 0.498, "nearest_neighbours_A": "2 Ta at 2.70", "height_over_the_clean_slab's_outermost_atom_A": 1.92, "most_displaced_atom_of_the_slab": "N, by 0.34 Å", "adatom's_Bader_charge_e": -0.66, "adatom's_Hirshfeld_moment_muB": 0.0, "change_in_the_work_function_eV": 0.33, "adatom's_rough_share_of_the_motion_along_the_path": 0.92, "atoms_around_the_adatom_A": "Cl 0.00 0.00 0.00; Ta -1.38 -0.05 -2.32; Ta 1.38 0.02 -2.32; N 0.07 -1.69 -2.22; N -0.05 1.67 -2.25; N 3.08 1.56 -2.24; N -3.08 -1.55 -2.26; N -3.10 1.57 -2.27; N 3.13 -1.56 -2.27"}, "other site 1": {"energy_over_the_lowest_site_eV": 0.242, "nearest_neighbours_A": "1 Ta at 2.65, 1 Ta at 2.69", "height_over_the_clean_slab's_outermost_atom_A": 1.89, "most_displaced_atom_of_the_slab": "N, by 0.31 Å", "adatom's_Bader_charge_e": -0.65, "adatom's_Hirshfeld_moment_muB": 0.0, "change_in_the_work_function_eV": 0.32, "atoms_around_the_adatom_A": "Cl 0.00 0.00 0.00; Ta -0.14 -1.36 -2.27; Ta -0.14 1.43 -2.27; N -1.81 0.04 -2.15; N 1.59 0.04 -2.37; N -1.57 -3.05 -2.03; N -1.57 3.13 -2.03; N 1.50 -3.06 -2.23; N 1.50 3.14 -2.23"}}, "clean_surface": {"work_function_eV": {"rev-vdW-DF2": 3.69, "r²SCAN+rVV10": 3.33, "RPBE": 3.24}, "top_layer's_d_band_centre_from_the_Fermi_level_eV": {"rev-vdW-DF2": {"Ta": 0.46}}, "largest_Hirshfeld_moment_of_an_atom_muB": {"rev-vdW-DF2": 0.0, "r²SCAN+rVV10": 0.34, "RPBE": 0.0}}, "free_atom": {"moment_muB": {"rev-vdW-DF2": 1.0, "r²SCAN+rVV10": 1.0, "RPBE": 1.0}}, "notes_on_the_results": {"doubts": ["At the saddle of the hop in another direction the curvature along the estimated path is +0.28 eV/Å² in rev-vdW-DF2, so it may be a shallow dip beside a slightly higher saddle.", "For the lowest site and saddle of the hop in another direction, the program warned in r²SCAN+rVV10 that it couldn't confirm the electronic state as the lowest.", "For the lowest site, the program warned in RPBE of uncompensated moments.", "The clean slab is magnetic in r²SCAN+rVV10 (up to 0.34 μB on an atom), but not in rev-vdW-DF2 and RPBE. That magnetism may be an error of the functional, which its values then carry."]}, "run_times": ["r²SCAN+rVV10 relaxation of a clean slab (96 atoms): 7,028 s on 16 vCPUs (AMD EPYC).", "rev-vdW-DF2 relaxation of a clean slab, 2 runs (96 atoms): 578 to 790 s each on 16 vCPUs (AMD EPYC).", "search for sites and paths on the learned potential PET-MAD-S v1.6.0 (97 atoms): 461 s on 8 vCPUs (AMD EPYC).", "rev-vdW-DF2 single points that steer the search in the DFT code, 8 runs (97 atoms): 225 to 1,169 s each on 16 vCPUs (AMD EPYC, Intel Xeon, Intel Xeon 6975P-C, Intel Xeon Platinum 8375C).", "search for sites and paths on the learned potential PET-OMAD-S v1.0.0, corrected to the DFT points so far, 5 runs (97 atoms): 161 to 1,415 s each on 8 vCPUs (AMD EPYC).", "search for sites and paths on the learned potential PET-OMAD-S v1.0.0, corrected to the DFT points so far (97 atoms): 471 s on 16 vCPUs (AMD EPYC).", "rev-vdW-DF2 points that settle a minimum, and its search for lower states, in the DFT code, 4 runs (97 atoms): 1,249 to 4,331 s each on 16 vCPUs (AMD EPYC, Intel Xeon, Intel Xeon Platinum 8488C).", "rev-vdW-DF2 points that settle a saddle, and its search for lower states, in the DFT code, 4 runs (97 atoms): 1,327 to 4,125 s each on 16 vCPUs (Intel Xeon, Intel Xeon 6975P-C, Intel Xeon Platinum 8488C).", "rev-vdW-DF2 single point of a clean slab, with the search for lower states, in the DFT code (96 atoms): 542 s on 16 vCPUs (AMD EPYC).", "rev-vdW-DF2 states of a free atom in the DFT code (1 atoms): 149 s on 8 vCPUs (AMD EPYC).", "rev-vdW-DF2 single points for the adatom's vibrations in the DFT code, 3 runs (97 atoms): 722 to 1,028 s each on 16 vCPUs (AMD EPYC 9755, Intel Xeon, Intel Xeon Platinum 8488C).", "r²SCAN+rVV10 single point of a clean slab, with the search for lower states, in the DFT code (96 atoms): 1,114 s on 32 vCPUs (AMD EPYC).", "r²SCAN+rVV10 states of a free atom in the DFT code (1 atoms): 708 s on 8 vCPUs (Intel Xeon).", "r²SCAN+rVV10 points that settle a minimum, and its search for lower states, in the DFT code, 3 runs (97 atoms): 3,504 to 4,604 s each on 32 vCPUs (AMD EPYC, AMD EPYC 9755).", "r²SCAN+rVV10 points that settle a saddle, and its search for lower states, in the DFT code, 3 runs (97 atoms): 4,483 to 6,563 s each on 32 vCPUs (AMD EPYC, Intel Xeon).", "RPBE relaxation of a clean slab, 2 runs (96 atoms): 728 to 980 s each on 16 vCPUs (AMD EPYC).", "RPBE single point of a clean slab, with the search for lower states, in the DFT code (96 atoms): 894 s on 16 vCPUs (AMD EPYC).", "RPBE states of a free atom in the DFT code (1 atoms): 71 s on 8 vCPUs (Intel Xeon).", "RPBE points that settle a minimum, and its search for lower states, in the DFT code, 3 runs (97 atoms): 2,819 to 3,725 s each on 16 vCPUs (AMD EPYC, AMD EPYC 9755, Intel Xeon).", "RPBE points that settle a saddle, and its search for lower states, in the DFT code, 3 runs (97 atoms): 2,172 to 4,591 s each on 16 vCPUs (AMD EPYC 9755, Intel Xeon, Intel Xeon 6975P-C)."]}